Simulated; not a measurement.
{"formula": "V3Cr2Rh", "space_group": "P4/mmm", "property": "magnetic ordering temperature, exchange couplings and magnons", "method": {"name": "r²SCAN linear response, with a classical Monte Carlo", "program": "The DFT code and UppASD 6.0.2"}, "notes": ["The spins are turned slightly, with all the electrons free to relax, and the energy is mapped on E = −Σ J e·e over pairs of unit vectors, so a positive J favours parallel spins.", "The Curie–Weiss temperature is much rougher than an ordering temperature, and can have the wrong sign where couplings compete.", "A coupling's neighbours are the number of such pairs that an atom of its first site has, on average.", "An element's sites are numbered as they come in the structure.", "The remaining notes are on the crystal's structure and ground state.", "r²SCAN puts the magnetic metals Cr, Fe and Co too low in energy beside many of their compounds, so one that has been made can seem unstable, most of all where that element is among its competing phases.", "r²SCAN can give a metal moments that are too large, or that the real one lacks, and can choose the wrong order."], "values": {"curie_temperature_K": 1290, "mean_field_temperature_K": 1970, "curie_weiss_temperature_K": -3610, "model_keeps_the_order": true, "magnon_bandwidth_meV": 802, "mean_spins_with_what_they_induce_μB": {"V1": 1.27, "V2": 1.07, "Cr": 1.58}, "chief_couplings": [{"pair": "V2–Cr", "distance_Å": 2.52, "neighbours": 4, "spins": "opposed", "J_meV": -85.1}, {"pair": "V1–Cr", "distance_Å": 2.56, "neighbours": 8, "spins": "opposed", "J_meV": -96.7}, {"pair": "V1–V2", "distance_Å": 2.89, "neighbours": 2, "spins": "parallel", "J_meV": -38.6}, {"pair": "V1–V1", "distance_Å": 2.95, "neighbours": 4, "spins": "parallel", "J_meV": -28.2}, {"pair": "V2–V2", "distance_Å": 2.95, "neighbours": 4, "spins": "parallel", "J_meV": -16.0}, {"pair": "V2–V2", "distance_Å": 3.18, "neighbours": 1, "spins": "parallel", "J_meV": 16.5}, {"pair": "Cr–Cr", "distance_Å": 2.95, "neighbours": 5, "spins": "parallel", "J_meV": -16.4}, {"pair": "Cr–Cr", "distance_Å": 4.18, "neighbours": 8, "spins": "parallel", "J_meV": -13.8}]}, "structure": {"cell": {"a": 2.95, "c": 8.962}, "sites": [["V", "1a", 0, 0, 0], ["V", "2g", 0, 0, 0.3225], ["Cr", "2h", 0.5, 0.5, 0.1652], ["Rh", "1d", 0.5, 0.5, 0.5]], "relaxed_in": "r²SCAN", "starting_structure": "a calculated one from the Alexandria database"}, "ground_state": {"method": "r²SCAN", "program": "dft", "energy_above_hull_meV_per_atom": 71, "magnetic_order": "ferrimagnetic"}, "notes_on_the_results": {"notes": ["In this calculation it is a metal.", "All of one atom's couplings add up to: V1 +537, V2 +262, Cr +625 meV. In such a sum each counts as positive where it favours this order. The model fades them out between 12 and 24 Å, and each sum is of the faded ones, though the chief couplings are given whole. In the model, parallel spins lie 680 meV per spin above this order, with the structure held.", "In the model this order is stable against every small turn, so no spiral, canting or other order lies lower.", "Pairs with the small moments of V2 carry 49% of the couplings. Such moments change their size as they turn, which the model leaves out, so the temperatures are rough. Couplings that oppose this order cancel 35% of those that favour it. The Monte Carlo's figure is sensitive to errors in that share. In a ferrimagnet the Curie–Weiss temperature describes only the susceptibility far above the transition, and says little about the transition itself.", "The magnons are from linear spin-wave theory without anisotropy, and the long waves' energy doesn't go as the square of their wavevector, so no stiffness is given for them. The higher magnons would be broadened by the electrons' spin flips.", "The response is on a k-mesh of 1,152 points, with a smearing of 0.1 eV.", "A metal's distant couplings converge slowly. In our test on 142 metals of up to 16 atoms, by the force theorem, a k-mesh 1.5 times as fine, with the couplings faded out by 36 Å, changed the mean-field temperature by a median 1%. It changed those stiffnesses and magnon speeds that we would give as values by a median 3%, and one in ten by over 14%, and it reversed the order's stability against small turns in 9 of the metals."]}, "run_times": {"this_property": ["r²SCAN single point (6 atoms, 243 k-points, spin-polarised, light settings): 7 s on 4 vCPUs (AMD EPYC).", "r²SCAN single point with exchange couplings (6 atoms, 1,152 k-points, spin-polarised): 9.1 min on 8 vCPUs (Intel Xeon).", "UppASD, classical Heisenberg Monte Carlo temperature scan with the model's ground state and spin waves (5 spins and 9,396 couplings per cell, supercells of some thousands of spins): 16 min on 4 vCPUs (AMD EPYC).", "Together these used 2.3 vCPU-hours."]}}